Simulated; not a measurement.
{"formula": "TiCu3", "space_group": "Pmmn", "property": "surface energy and work function", "of": {"face": "(0 0 1)", "termination": "2 Cu, with Cu at 0.66 Å beneath it as cut"}, "method": {"name": "r²SCAN on a slab", "program": "dft", "known_error": "In our r²SCAN tests, work functions were 0.2 eV too low on average and up to 0.7 (37 faces of 16 crystals), and five elements' mean surface energies within 21% of measurement; compounds' are untested."}, "notes": ["The surface stress is rough: in our test on one face of a metal, it went from 0.8 to 1.9 N/m with the mesh and the thickness.", "The cut breaks 34.8 Cu–Cu (2.51 to 2.59 Å) and 17.4 Ti–Cu (2.61 Å) bonds per nm², for the two new faces together.", "The slab is bare and stoichiometric. A learned potential (PET-OMat) chose its cut and starting positions, from which r²SCAN relaxed it. A reconstruction may have been missed, and no other thickness was tried."], "structure": {"origin_choice": 2, "cell": {"a": 4.273, "b": 5.374, "c": 4.389}, "sites": [["Ti", "2a", 0.25, 0.25, 0.1598], ["Cu", "2b", 0.25, 0.75, 0.182], ["Cu", "4e", 0.25, 0.5035, 0.6667]], "relaxed_in": "r²SCAN", "starting_structure": "a calculated one from the Materials Project", "slab": {"atoms": 24, "thickness_A": 13.2, "surface_cell": {"a": 4.27, "b": 5.37, "gamma": 90.0}}}, "values": {"surface_energy_J_per_m2": 1.93, "work_function_eV": 4.44, "tensile_surface_stress_averaged_over_directions_N_per_m": 1.9, "outer_atoms_move_out_from_slab_middle_A": {"Cu": -0.06}}, "ground_state": {"method": "r²SCAN", "program": "dft", "energy_above_hull_meV_per_atom": 7, "magnetic_order": "none"}, "run_times": {"this_property": ["The learned potential PET-OMat, screening and relaxations of candidate slabs, 4 runs (at most 112 atoms): from 25 s (1 face) to 2.1 min (13 faces) on 16 vCPUs (Intel Xeon), summing to 3.7 min.", "r²SCAN relaxation in a fixed cell, 4 runs (cell with vacuum): from 65 s (24 atoms, 63 k-points, 4 steps) to 4.9 min (48 atoms, 45 k-points, 4 steps) on 16 vCPUs, summing to 14 min.", "r²SCAN single point, 8 runs: from 11 s (8 atoms, 2,145 k-points) to 3.6 min (48 atoms, 91 k-points, cell with vacuum) on 16 vCPUs, summing to 8.9 min.", "Together these used 7.2 vCPU-hours.", "These runs were for 4 cuts of its faces together."]}}